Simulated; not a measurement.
{"formula": "BaMnMoO6", "space_group": "P312", "property": "effective masses", "method": {"name": "r²SCAN+U without spin–orbit coupling or phonons, as the bare bands' conductivity masses, averaged over each edge's carriers at 300 K", "program": "The DFT code and BoltzTraP2 26.3.1"}, "notes": ["A carrier's mass is the harmonic mean over directions.", "The distance to the next band is the least at one k-point, among the states within 0.1 eV of the edge.", "A density-of-states mass is that of one band with both spins which would hold as many carriers.", "The moments are held in their order, which a real crystal may have lost at 300 K. Another order, even of nearly the same energy, can halve or double a heavy mass.", "Values are capped at 50 mₑ. A heavier mass is only rough, and the interpolation's noise can make it far too light.", "These masses can depend strongly on the U, and with the same U two codes differed by a quarter in one of our tests. Real carriers in such a crystal may hop as small polarons, which are left out.", "Coordinates of k are in the reciprocal axes of the conventional cell.", "The remaining notes are on the crystal's structure and ground state.", "In our tests on oxides, the gap in r²SCAN with a U missed measured ones by 0.5 eV on average, and was about as often too wide as too narrow.", "r²SCAN+U can choose the wrong magnetic order, or give one to a crystal that really has none."], "caution": "Some of these results are doubtful; see the notes after them.", "structure": {"cell": {"a": 5.116, "c": 5.709}, "sites": [["Ba", "1a", 0, 0, 0], ["Mn", "1d", "1/3", "2/3", 0.5], ["Mo", "1f", "2/3", "1/3", 0.5], ["O", "6l", 0.002, 0.3957, 0.311]], "relaxed_in": "r²SCAN+U (U = 1.7 eV on Mn and 2.7 eV on Mo)", "starting_structure": "a calculated one from the Alexandria database"}, "values": {"electron_mass_mₑ": 3.8, "electron_masses_by_direction_mₑ": {"in the ab plane": 2.5, "along c": "over 50"}, "electron_density_of_states_mass_mₑ": 5.0, "effective_density_of_conduction_states_at_300_K_per_cm3": 2.8e+20, "conduction_bottom_at": "near k = (0.33, 0.33, 0.41)", "distance_to_the_next_conduction_band_of_its_spin_eV": 0.4, "distance_to_the_conduction_bottom_of_the_other_spin_eV": 0.47, "hole_mass_mₑ": 3.0, "hole_masses_by_direction_mₑ": {"in the ab plane": 2.6, "along c": 4.7}, "hole_density_of_states_mass_mₑ": 2.8, "effective_density_of_valence_states_at_300_K_per_cm3": 1.2e+20, "valence_top_at": "near k = (0.66, −0.33, 0.01)", "distance_to_the_next_valence_band_of_its_spin_eV": 0.29, "distance_to_the_valence_top_of_the_other_spin_eV": 0.17}, "ground_state": {"method": "r²SCAN+U", "program": "dft", "energy_above_hull_meV_per_atom": 80, "magnetic_order": "ferromagnetic", "kind_of_order_is_decided_in_this_method": false}, "notes_on_the_results": {"notes": ["Electrons, whose edge lies at a point near k = (0.33, 0.33, 0.41): 2.55 mₑ in the ab plane and 77 along c, with a harmonic mean of 3.76. Their density-of-states mass, that of one band with both spins which would hold as many carriers as all their valleys do, is 4.99 mₑ. At the edge's own wavevector, the next band of its spin lies 0.63 eV higher. Among the states within 0.1 eV of the edge, that vertical distance falls to about 0.40 eV. The other spin's edge lies about 0.47 eV higher.", "The remaining notes are on the crystal's structure and ground state.", "The magnetic order is undecided, since the lowest states are too close to rank with confidence.", "The gap depends on the order: in r²SCAN+U and on the same k-points, another state, with opposed spins and no net moment, has a gap that is 0.08 eV wider."], "on_the_method": {"known_error": "We have no test on magnets or on bands as narrow as its electrons' and holes', whose masses depend strongly on the functional and the U, and whose real carriers often hop as small polarons."}}, "run_times": {"this_property": ["r²SCAN+U single point with band energies, 4 runs (9 atoms, 8×8×8 k-mesh, spin-polarised): from 14 s (bands at 65 k-points) to 24 s (bands at 320 k-points) on 16 vCPUs (AMD EPYC), summing to 79 s.", "r²SCAN+U single point with band energies (9 atoms, 8×8×8 k-mesh, bands at 2 k-points, spin-polarised): 31 s on 4 vCPUs (AMD EPYC).", "BoltzTraP2, band interpolation and Boltzmann transport (9 atoms, 7 bands, 248 irreducible k-points): 7 s on 4 vCPUs (AMD EPYC).", "Together these used 24 vCPU-minutes."]}}